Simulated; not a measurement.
{"formula": "Sr3CoNbO7", "space_group": "Cm", "property": "orbital make-up of the electronic states", "method": {"name": "r²SCAN+U (U = 2.3 eV on Co), with Löwdin's projections of the states", "program": "our DFT code", "known_error": "In our tests on eleven compounds of Cr to Ni, VASP's U, which acts on other orbitals than our DFT code's, gave the d states 1 to 9 points more of the valence edge, in one made the lowest empty state another band's, and moved the d states' centre up by up to 0.4 eV and the anion's p down by up to 0.6 in the five where those were compared, while another choice of orbitals often changes a share by 10 to 60% of itself."}, "notes": ["Our DFT code projects the states on free atoms' orbitals, made orthogonal by Löwdin's method, and our own script averages over energy, so counts and shares are approximate.", "A shell's centre is the mean energy of the middle 80% of its filled states, over all its element's atoms, and its marks are the means around their 10% and 90% points. Its count includes its share of the bonds, so a formally empty shell has one too.", "What a shell has below the lowest energy that is counted, as in the 2s bands of N, O and F, is left out, so its count can be short.", "Energies are from the valence-band top, and states are counted down to −12 eV. A shell may have gaps between its marks, so its centre is a mean and needn't be a level. Weight in a distant band can pull a mark far out, and the centre too.", "The U lowers the filled states of the shell that it acts on and raises the empty ones, so these figures depend on its size.", "The shares of the highest filled and the lowest empty state are means over any states that are degenerate with them. Those within 0.3 eV can differ, since a flatter band nearby can outweigh that state.", "The rest of the states lies in shells that aren't named, such as most elements' outer s, or in no orbital, as between the atoms. Most metals' empty p shells aren't projected on, so their neighbours' counts and shares take in part of that weight.", "The empty d shell of Sr is projected on for the shares, and not for the counts.", "The d shell of Sr is wide enough to take in part of the neighbours' states, so its weight in the filled states can be too high.", "The remaining notes are on the crystal's structure and ground state.", "In our tests on oxides, the gap in r²SCAN with a U missed measured ones by 0.5 eV on average, and was about as often too wide as too narrow.", "r²SCAN+U can choose the wrong magnetic order, or give one to a crystal that really has none."], "caution": "The crystal's structure or ground state is in some doubt; see the notes after the results.", "values": {"filled_shells": {"Co 3d": {"electrons_per_atom": 6.8, "centre_eV": -4.72, "lower_mark_eV": -6.5, "upper_mark_eV": -1.1}, "Nb 4d": {"electrons_per_atom": 2.6, "centre_eV": -5.27, "lower_mark_eV": -6.8, "upper_mark_eV": -3.4}, "O 2p": {"electrons_per_atom": 5.1, "centre_eV": -2.98, "lower_mark_eV": -5.6, "upper_mark_eV": -1.2}}, "shares_within_0.3_eV_of_the_valence_band_top_percent": {"O 2p": 67, "Co 3d": 27, "Sr 4d": 2, "the rest": 3}, "shares_within_0.3_eV_of_the_conduction_band_bottom_percent": {"Nb 4d": 94, "O 2p": 4, "Sr 4d": 2}, "shares_of_the_highest_filled_state_percent": {"O 2p": 72, "Co 3d": 24, "Sr 4d": 1, "the rest": 3}, "shares_of_the_lowest_empty_state_percent": {"Nb 4d": 98, "Sr 4d": 2}}, "structure": {"cell": {"a": 21.385, "b": 3.964, "c": 3.911, "beta": 100.23}, "sites": [["Sr", "2a", 0, 0, 0], ["Sr", "2a", 0.1629, 0, 0.1705], ["Sr", "2a", 0.3724, 0, 0.3695], ["Co", "2a", 0.5757, 0, 0.5832], ["Nb", "2a", 0.7781, 0, 0.7784], ["O", "2a", 0.0841, 0, 0.5915], ["O", "2a", 0.2827, 0, 0.7807], ["O", "2a", 0.4837, 0, 0.467], ["O", "2a", 0.5863, 0, 0.0861], ["O", "2a", 0.6885, 0, 0.6875], ["O", "2a", 0.7834, 0, 0.2818], ["O", "2a", 0.876, 0, 0.8702]], "relaxed_in": "r²SCAN+U (U = 2.3 eV on Co)", "starting_structure": "a calculated one from the Materials Project"}, "ground_state": {"method": "r²SCAN+U", "program": "our DFT code", "energy_above_hull_meV_per_atom": 48, "magnetic_order": "antiferromagnetic", "kind_of_order_is_decided_in_this_method": false}, "notes_on_the_results": {"notes": ["The remaining notes are on the crystal's structure and ground state.", "Another structure of this formula, one from the Materials Project in space group Aea2, lies 16 meV per atom below the crystal.", "The electrons with a U may settle in several states, and this is the lowest that a search found in this cell."]}, "run_times": {"this_property": ["Our DFT code, r²SCAN+U single point with density of states, 2 runs (24 atoms, 108 k-points, 660-point k-mesh for the density of states, spin-polarised): 12 to 19 min each on 16 vCPUs (Intel Xeon).", "Of these, the runs added for the analysis of the shells (methods run: r²SCAN+U) used 3.1 vCPU-hours.", "Of these, the runs added for the analysis of the band edges (methods run: r²SCAN+U) used 5.0 vCPU-hours.", "A calculation may also rest on runs that weren't added for it."]}}